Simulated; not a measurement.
{"formula": "Sc4Mg3Hf", "space_group": "P4/mmm", "property": "Bader charges", "method": {"name": "r²SCAN, with Bader's analysis of the density", "program": "our DFT code", "known_error": "In our tests on over 100 crystals, our DFT code's and VASP's mean charges of an element differed by 0.01 e in the median, and by about 0.3 e at most, in perchlorates, where our DFT code's match a calculation with all the electrons."}, "notes": ["Sites are numbered by element in the order of the structure's list, and are given only where an element's atoms differ by 0.05 e or more.", "A Bader charge is not an oxidation state: in a salt it's usually smaller, and in an alloy it also counts how the atoms share the space.", "Our own script averages the atoms' charges, and gives any maximum of the density on a bond between two like atoms of a non-metal or metalloid to those atoms.", "Electrons between the atoms, as in an electride, count as an atom's unless the density has a maximum there.", "The values leave out spin–orbit coupling."], "values": {"mean_charges_e": {"Sc": 0.89, "Mg": -0.67, "Hf": -1.56}, "charges_of_unlike_sites_e": {"Sc1": 0.75, "Sc2": 1.03, "Mg1": -0.73, "Mg2": -0.63}, "mean_basin_volumes_Å3": {"Sc": 17.8, "Mg": 26.9, "Hf": 35.4}}, "structure": {"cell": {"a": 3.251, "c": 17.72}, "sites": [["Sc", "2g", 0, 0, 0.1251], ["Sc", "2g", 0, 0, 0.3784], ["Mg", "1c", 0.5, 0.5, 0], ["Mg", "2h", 0.5, 0.5, 0.2493], ["Hf", "1d", 0.5, 0.5, 0.5]], "relaxed_in": "r²SCAN", "starting_structure": "a calculated one from the Alexandria database"}, "ground_state": {"method": "r²SCAN", "program": "our DFT code", "energy_above_hull_meV_per_atom": 17, "magnetic_order": "none"}, "run_times": {"this_property": ["Our DFT code, r²SCAN single point with Bader charges (8 atoms, 484 k-points): 32 s on 4 vCPUs (AMD EPYC)."]}}